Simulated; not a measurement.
{"formula": "K2Tl3Cl5", "space_group": "C2/m", "property": "band gap", "method": {"name": "HSE06, without phonons or spin–orbit coupling, but for the values that name the coupling", "program": "dft", "known_error": "In our tests on 150 semiconductors to which it gave 1 to 4 eV, HSE06 missed the measured gap by 0.3 eV on average, and was up to about 1 eV too narrow in ionic ones."}, "notes": ["HSE06's band edges were sought on its k-mesh, at points where the ground state's bands lie at or near their edges, and where its own levels pointed to a narrower gap. So a place that symmetry doesn't fix is usually taken from those bands, and is only rough.", "The change that spin–orbit coupling makes to the gap is from HSE06 made self-consistent with it.", "In our tests on five halides of Tl or Pb, HSE06's gap with the coupling was 0.4 to 1.0 eV narrower than the measured one.", "Coordinates of k are in the reciprocal axes of the conventional cell."], "structure": {"cell": {"a": 16.465, "b": 4.136, "c": 11.322, "beta": 126.67}, "sites": [["K", "4i", 0.1663, 0, 0.7678], ["Tl", "2a", 0, 0, 0], ["Tl", "4i", 0.3901, 0, 0.6361], ["Cl", "2d", 0, 0.5, 0.5], ["Cl", "4i", 0.2209, 0, 0.3022], ["Cl", "4i", 0.3868, 0, 0.0743]], "relaxed_in": "r²SCAN+rVV10", "starting_structure": "a calculated one from the Alexandria database"}, "values": {"band_gap_eV": 3.31, "gap_type": "indirect", "valence_top_at": "near k = (0.96, 0.36, −0.47)", "conduction_bottom_at": "zone-boundary point k = (0.5, 0.5, 0)", "least_direct_gap_eV": 3.36, "least_direct_gap_at": "zone-boundary point k = (0.5, 0.5, 0)", "band_gap_with_spin_orbit_eV": 3.16, "least_direct_gap_with_spin_orbit_eV": 3.21}, "ground_state": {"method": "r²SCAN+rVV10", "program": "dft", "energy_above_hull_meV_per_atom": 67, "band_gap_eV": 2.74, "band_gap_with_spin_orbit_eV": 2.59, "magnetic_order": "none"}, "run_times": {"this_property": ["HSE06 single point with band energies, 2 runs (10 atoms): 17 s (24 k-points, bands at 2 k-points) and 34 s (36 k-points, bands at 6 k-points) on 16 vCPUs (Intel Xeon).", "HSE06+SOC single point with band energies (10 atoms, 24 k-points, bands at 2 k-points): 1.9 min on 16 vCPUs (AMD EPYC).", "Together these used 44 vCPU-minutes."]}}